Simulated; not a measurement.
{"formula": "PdCu2Au2", "space_group": "Cmc2_1", "property": "Mössbauer parameters", "of": {"nucleus": "197Au"}, "method": {"name": "r²SCAN", "program": "dft", "known_error": "Those of linear gold(I) were 11 to 38% too small, and those of square-planar gold(III) up to 1.9 mm/s off, most of all where the measured one is near zero."}, "notes": ["Spin–orbit coupling is left out, which can move the gradients at and beside Au. In our tests it moved some heavy elements' by next to nothing, and Bi's in Bi₂Se₃ by over half.", "Where the asymmetry is near 1, the signs and Vzz's axis say little."], "values": {"sites": {"Au1": {"isomer_shift_mm_per_s": null, "quadrupole_splitting_mm_per_s": -1.18, "Vzz_1e21_V_per_m2": -9.91, "asymmetry": 0.88, "Vzz_axis": "at 57° to its shortest bond (to Cu)"}, "Au2": {"isomer_shift_mm_per_s": null, "quadrupole_splitting_mm_per_s": -0.83, "Vzz_1e21_V_per_m2": -7.78, "asymmetry": 0.17, "Vzz_axis": "at 53° to its shortest bond (to Cu)"}}}, "structure": {"cell": {"a": 4.138, "b": 13.465, "c": 5.332}, "sites": [["Pd", "4a", 0, 0.1032, 0], ["Cu", "4a", 0, 0.1074, 0.4963], ["Cu", "4a", 0, 0.3135, 0.75], ["Au", "4a", 0, 0.2929, 0.2469], ["Au", "4a", 0, 0.5023, 0.7419]], "relaxed_in": "r²SCAN", "starting_structure": "a calculated one from the Alexandria database"}, "ground_state": {"method": "r²SCAN", "program": "dft", "energy_above_hull_meV_per_atom": 64, "magnetic_order": "none"}, "notes_on_the_results": {"notes": ["The parameters are for atoms at rest. Velocities are for the γ ray of 77.3 keV. The splitting has the sign of eQVzz, for the ground level's tabulated quadrupole moment Q of +547 mb (Stone, IAEA, INDC(NDS)-0833, 2021). A site's number counts its element's sites in the structure's order.", "At Au1 the isomer shift comes out as +1.95 mm/s.", "At Au2 the isomer shift comes out as +1.38 mm/s.", "By Löwdin's projections in the DFT code, Au1's d orbitals hold 9.77 electrons, and dxy + dx²−y² − (dxz + dyz)/2 − dz² is +0.01, with z along the axis of Vzz; Au2's d orbitals hold 9.74 electrons, and dxy + dx²−y² − (dxz + dyz)/2 − dz² is +0.02, with z along the axis of Vzz. These counts move charge from anions to cations, so they compare only between sites with like neighbours, and to about 0.03 electron. A positive imbalance makes Vzz more positive, but uneven p orbitals, which aren't counted, often outweigh it.", "The isomer shift is against a source in Pt, from the density at the nucleus by a straight line that is fitted to the measured shifts of 12 sites. It misses those by nearly a fifth of their range, so the shift isn't given as a value."]}, "run_times": {"this_property": ["r²SCAN single point with electric field gradients (10 atoms, 2,560 k-points): 90 s on 16 vCPUs (Intel Xeon).", "r²SCAN single point with electric field gradients on a coarser k-mesh as a check (10 atoms, 1,200 k-points): 1.9 min on 4 vCPUs (Intel Xeon).", "r²SCAN single point (10 atoms, 576 k-points): 76 s on 4 vCPUs (Intel Xeon).", "Together these used 36 vCPU-minutes."]}}